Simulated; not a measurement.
{"formula": "Li2CaHfF8", "space_group": "I-4", "property": "orbital make-up of the electronic states", "method": {"name": "r²SCAN, with Löwdin's projections of the states", "program": "our DFT code", "known_error": "In our tests on 61 crystals, our DFT code and VASP agreed within 0.05 eV on a centre and 1 point on a share nine times in ten, but another choice of orbitals often changes a share by 10 to 60% of itself, and typically moves a centre by 0.1 eV, or by 0.3 for an early metal's d and 0.7 for a metal's p."}, "notes": ["Our DFT code projects the states on free atoms' orbitals, made orthogonal by Löwdin's method, and our own script averages over energy, so counts and shares are approximate.", "A shell's centre is the mean energy of the middle 80% of its filled states, over all its element's atoms, and its marks are the means around their 10% and 90% points. Its count includes its share of the bonds, so a formally empty shell has one too.", "What a shell has below the lowest energy that is counted, as in the 2s bands of N, O and F, is left out, so its count can be short.", "Energies are from the valence-band top, and states are counted down to −12 eV. A shell may have gaps between its marks, so its centre is a mean and needn't be a level. Weight in a distant band can pull a mark far out, and the centre too.", "The shares of the highest filled and the lowest empty state are means over any states that are degenerate with them. Those within 0.3 eV can differ, since a flatter band nearby can outweigh that state.", "The rest of the states lies in shells that aren't named, such as most elements' outer s, or in no orbital, as between the atoms. Most metals' empty p shells aren't projected on, so their neighbours' counts and shares take in part of that weight.", "The empty d shell of Ca is projected on for the shares, and not for the counts.", "The d shell of Ca is wide enough to take in part of the neighbours' states, so its weight in the filled states can be too high.", "These states are calculated without spin–orbit coupling, which would split Hf 5d.", "The remaining notes are on the crystal's structure and ground state.", "The gap of a halide in r²SCAN is typically 25 to 35% too narrow, by our tests."], "structure": {"cell": {"a": 5.089, "c": 10.495}, "sites": [["Li", "2a", 0, 0, 0], ["Li", "2c", 0, 0.5, 0.25], ["Ca", "2b", 0, 0, 0.5], ["Hf", "2d", 0, 0.5, 0.75], ["F", "8g", 0.1468, 0.2874, 0.9112], ["F", "8g", 0.1843, 0.7856, 0.3203]], "relaxed_in": "r²SCAN", "starting_structure": "a measured one from the Crystallography Open Database"}, "values": {"filled_shells": {"Hf 5d": {"electrons_per_atom": 1.4, "centre_eV": -2.79, "lower_mark_eV": -3.2, "upper_mark_eV": -1.9}, "F 2p": {"electrons_per_atom": 5.7, "centre_eV": -1.46, "lower_mark_eV": -3.0, "upper_mark_eV": -0.3}}, "shares_within_0.3_eV_of_the_valence_band_top_percent": {"F 2p": 99}, "shares_within_0.3_eV_of_the_conduction_band_bottom_percent": {"Hf 5d": 83, "F 2p": 13, "the rest": 4}, "shares_of_the_highest_filled_state_percent": {"F 2p": 99}, "shares_of_the_lowest_empty_state_percent": {"Hf 5d": 87, "F 2p": 11, "the rest": 2}}, "ground_state": {"method": "r²SCAN", "program": "our DFT code", "energy_above_hull_meV_per_atom": 0, "magnetic_order": "none"}, "run_times": {"this_property": ["Our DFT code, r²SCAN single point with density of states, 2 runs (12 atoms, 6×6×6 k-mesh, 12×12×12 k-mesh for the density of states): 21 to 22 s each on 16 vCPUs (AMD EPYC).", "Of these, the runs added for the analysis of the shells (methods run: r²SCAN) used 5.9 vCPU-minutes.", "Of these, the runs added for the analysis of the band edges (methods run: r²SCAN) used 5.6 vCPU-minutes.", "A calculation may also rest on runs that weren't added for it."]}}